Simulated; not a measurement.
{"formula": "C13H15CdI2N5", "space_group": "P-1", "property": "Bader charges", "method": {"name": "r²SCAN+rVV10, with Bader's analysis of the density", "program": "our DFT code", "known_error": "In our tests on over 100 crystals, our DFT code's and VASP's mean charges of an element differed by 0.01 e in the median, and by about 0.3 e at most, in perchlorates, where our DFT code's match a calculation with all the electrons."}, "notes": ["Sites are numbered by element in the order of the structure's list, and are given only where an element's atoms differ by 0.05 e or more.", "A Bader charge is not an oxidation state: in a salt it's usually smaller, and in an alloy it also counts how the atoms share the space.", "Our own script averages the atoms' charges, and gives any maximum of the density on a bond between two like atoms of a non-metal or metalloid to those atoms.", "The values leave out spin–orbit coupling.", "The remaining notes are on the crystal's structure and ground state.", "In a crystal of molecules, the gap in r²SCAN+rVV10 was typically 35 to 45% narrower than by G₀W₀ in our tests.", "With spin–orbit coupling a gap in r²SCAN+rVV10 is usually too narrow, so it needn't be nearer the real one than the gap without."], "caution": "The crystal's structure or ground state is in some doubt; see the notes after the results.", "structure": {"cell": {"a": 7.956, "b": 10.013, "c": 11.527, "alpha": 75.93, "beta": 77.5, "gamma": 74.18}, "sites": [["Cd", "2i", 0.1894, 0.2008, 0.2566], ["C", "2i", 0.0307, 0.2289, 0.7596], ["C", "2i", 0.104, 0.8284, 0.4992], ["C", "2i", 0.1213, 0.2363, 0.5339], ["C", "2i", 0.1283, 0.8304, 0.3784], ["C", "2i", 0.2209, 0.8584, 0.5689], ["C", "2i", 0.2528, 0.4479, 0.5048], ["C", "2i", 0.2817, 0.6437, 0.1646], ["C", "2i", 0.2858, 0.2876, 0.5141], ["C", "2i", 0.3561, 0.498, 0.174], ["C", "2i", 0.3601, 0.4547, 0.8934], ["C", "2i", 0.3828, 0.7447, 0.1205], ["C", "2i", 0.437, 0.3081, 0.9072], ["C", "2i", 0.4612, 0.5543, 0.8544], ["N", "2i", 0.0138, 0.2107, 0.6419], ["N", "2i", 0.0529, 0.2115, 0.4477], ["N", "2i", 0.0711, 0.523, 0.2349], ["N", "2i", 0.1049, 0.6519, 0.2048], ["N", "2i", 0.2193, 0.4307, 0.2153], ["H", "2i", 0.0156, 0.1333, 0.8268], ["H", "2i", 0.1594, 0.2489, 0.7564], ["H", "2i", 0.1486, 0.9345, 0.6262], ["H", "2i", 0.1649, 0.5058, 0.4394], ["H", "2i", 0.1923, 0.4789, 0.5916], ["H", "2i", 0.2333, 0.8563, 0.307], ["H", "2i", 0.2176, 0.4899, 0.9163], ["H", "2i", 0.2794, 0.7625, 0.6296], ["H", "2i", 0.3275, 0.9005, 0.5075], ["H", "2i", 0.3254, 0.8576, 0.1075], ["H", "2i", 0.3636, 0.2304, 0.586], ["H", "2i", 0.3656, 0.2575, 0.4304], ["H", "2i", 0.3779, 0.4805, 0.4748], ["H", "2i", 0.3521, 0.2342, 0.9418], ["H", "2i", 0.4029, 0.6666, 0.8476], ["I", "2i", 0.0056, 0.172, 0.0932], ["I", "2i", 0.4746, 0.9678, 0.7625]], "relaxed_in": "r²SCAN+rVV10", "starting_structure": "a measured one from the Crystallography Open Database"}, "values": {"mean_charges_e": {"Cd": 1.0, "C": 0.25, "N": -0.85, "H": 0.07, "I": -0.54}, "charges_of_unlike_sites_e": {"C1": 0.72, "C2": 0.45, "C3": 1.05, "C4": 0.31, "C5": 0.0, "C6": -0.02, "C7": 0.37, "C8": 0.04, "C9": 0.42, "C10": -0.03, "C11": 0.01, "C12": -0.03, "C13": 0.0, "N1": -1.33, "N2": -1.31, "N3": -0.06, "N4": -0.85, "N5": -0.69, "H1": 0.13, "H2": 0.12, "H3": 0.04, "H4": 0.01, "H5": 0.04, "H6": 0.12, "H7": 0.07, "H8": 0.04, "H9": 0.05, "H10": 0.1, "H11": 0.05, "H12": 0.04, "H13": 0.02, "H14": 0.09, "H15": 0.11}, "mean_basin_volumes_Å3": {"Cd": 19.9, "C": 9.8, "N": 12.2, "H": 6.5, "I": 52.1}}, "ground_state": {"method": "r²SCAN+rVV10", "program": "our DFT code", "energy_above_hull_meV_per_atom": 199, "magnetic_order": "none"}, "notes_on_the_results": {"notes": ["The basins leave out 3% of the cell, where the density is under 0.001 electrons per bohr³.", "The remaining notes are on the crystal's structure and ground state.", "The ground state's band edges weren't searched for again with spin–orbit coupling, so its gap with that may be too wide."]}, "run_times": {"this_property": ["Our DFT code, r²SCAN+rVV10 single point with Bader charges (72 atoms, 60 k-points): 95 s on 16 vCPUs (Intel Xeon)."]}}